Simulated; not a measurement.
{"material": "P2₁3 CoSi(110) on P6/mmm MgB₂(10-11)", "family": "joints between two conductors", "design": {"substrate": "MgB2", "film": "CoSi", "fit": 1}, "method": "One abrupt interface between two stoichiometric slabs in vacuum, at 0 K, with the film strained to the substrate. Indices are on the axes of each space group's standard setting. Each crystal was relaxed beforehand in r²SCAN+rVV10 in VASP. The learned potential PET-MAD ranked its faces and endings, and with D3 chose the arrangement, and but for magnetic metals and some other magnets set the film's thinning and inner displacements and each slab's far face, which DFT holds as they are. r²SCAN+rVV10 in our DFT code (PAW, 480 eV, dipole correction) relaxed up to 6 Å on each side of the interface, and the same atoms of each slab alone, for up to three pairs of endings. The values are those of the pair with the highest work of separation less the cost of its two cuts, which is the potential's less what the bare slabs gain in DFT.", "check_against_measurements": {"summary": "The works were compared with published values for 30 pairs. The 6 pairs of solid elements, whose values rest on estimated surface energies, were 0.27 J/m² off (root mean square), but the 24 of a metal on a carbide, nitride or boride, mostly measured as liquid drops and then raised by 28% (the median by which the solid metals' calculated surface energies exceed their liquids' measured surface tensions), were 1.3 J/m² too high on average, and their differences hardly beat predicting none (1.15 against 1.26 J/m²). The work functions of 41 faces, nearly all of elements, were 0.31 eV off, and 0.11 eV too low on average. Works between other compounds, and the distance, are unchecked. About a fifth of the library was added after this comparison: most of its magnets, ordered alloys and semimetals, every crystal of over 24 atoms, and those with Pr, Nd or a noble gas.", "properties": {"work of separation": {"bar": "missed, with an error in a change of 1.18 J/m², against a bar of 0.45 and 1.44 for predicting no change", "least_change_taken_as_resolved": "1.45 J/m²"}, "contact potential": {"bar": "missed, with an error in a change of 0.41 eV, against a bar of 0.30 and 0.82 for predicting no change", "least_change_taken_as_resolved": "0.45 eV"}}}, "warnings": ["Nothing tests how far the two crystals would react in time, or whether this interface could be grown. Other faces, endings or oxygen contents can give very different values."], "substrate": {"formula": "MgB2", "space_group": "P6/mmm", "lattice_lengths_A": [3.068, 3.068, 3.491], "face": "(10-11)", "cells_in_the_ending": 1, "outer_planes_before_relaxing": "B, Mg at 0.4 Å, B at 0.7 Å, B at 2.1 Å", "on_the_relaxed_bare_face": "each element's outermost atom lies at a depth of 0.0 Å for B and 0.2 Å for Mg", "bare_work_function_eV": 3.6}, "film": {"formula": "CoSi", "space_group": "P2_13", "lattice_lengths_A": [4.376, 4.376, 4.376], "face": "(110)", "cells_in_the_ending": 1, "outer_planes_before_relaxing": "Si, CoSi at 0.6 Å, Co₂ at 1.4 Å, CoSi at 2.1 Å", "on_the_relaxed_bare_face": "each element's outermost atom lies at a depth of 0.0 Å for Si and 0.6 Å for Co", "note": "The lattice lengths are the unstrained crystal's, and the bare levels the strained film's.", "bare_work_function_eV": 5.09}, "fit": "2 cells of CoSi(110) on 4 of MgB₂(10-11), with [1-10] along [1-210], in 53.8 Å² and 136 atoms; the film is strained by +0.3% and −0.9% in the plane and +0.4% along its normal", "values": {"work_of_separation_J_per_m2": 2.5, "shortest_distance_across_A": 1.97, "contact_potential_eV": 1.49}, "standard_errors": {}, "definitions": {"work_of_separation_J_per_m2": "The energy to part the interface into two relaxed slabs, with the film still strained.", "shortest_distance_across_A": "The shortest distance between an atom of the substrate and one of the film.", "contact_potential_eV": "The film's work function less the substrate's, on the bare faces that join."}, "search": ["the learned potential PET-MAD, with D3's dispersion, relaxed 32 placings, and has a work of separation of 2.87 J/m² for this one", "MgB₂ ends, before relaxing and in one cell of its face, in B, Mg at 0.4 Å, B at 0.7 Å, B at 2.1 Å", "CoSi ends, before relaxing and in one cell of its face, in Si, CoSi at 0.6 Å, Co₂ at 1.4 Å, CoSi at 2.1 Å", "CoSi is chiral, and the search may have laid it in either hand"], "other_endings": [], "bonding": "shortest distance across 1.97 Å (Si–B, the film's atom first); contacts within 1.17 times their covalent radii and 0.7 Å of both atoms' shortest: Si–B 11.1 per nm² at 1.97–2.19 Å, Co–B 3.7 per nm² at 2.33–2.37 Å, Si–Mg 5.6 per nm² at 2.55–2.77 Å, Co–Mg 7.4 per nm² at 2.57–3.04 Å", "structure": {"cell_A": [[-6.135, 0.0, 0.0], [0.0, -8.774, 0.0], [0.0, 0.0, 38.4]], "symbols": "B Mg B B Mg B B Mg B B Mg B B Mg B B Mg B B Mg B B Mg B B Mg B B Mg B B Mg B B Mg B B Mg B B Mg B B Mg B B Mg B B Mg B B Mg B B Mg B B Mg B B Mg B B Mg B B Mg B B Mg B Si Co Si Co Co Co Si Si Si Co Si Co Co Co Si Si Si Co Si Co Co Co Si Si Si Co Si Co Co Co Si Si Si Co Si Co Co Co Si Si Si Co Si Co Co Co Si Si Si Co Si Co Co Co Si Si Si Co Si Co Co Co Si Si", "substrate_atoms": 72, "positions_from_the_learned_potential_A": [[-4.6, -1.58, 7.09], [-3.07, -3.57, 7.22], [-3.07, -1.13, 7.43], [-3.07, -0.05, 9.0], [-4.6, -2.03, 9.44], [-3.07, -3.97, 9.69], [-3.07, -2.91, 11.12], [-3.07, -0.43, 11.48], [-4.6, -2.36, 11.81], [-4.6, -1.29, 13.22], [-3.07, -3.22, 13.54], [-3.07, -0.73, 13.92], [-4.61, -4.09, 15.29], [-4.62, -1.59, 15.58], [-3.09, -3.55, 15.92], [-3.11, -2.45, 17.23], [-4.55, -4.34, 17.87], [-4.61, -2.05, 17.89], [-1.53, -1.58, 7.09], [-0.0, -3.57, 7.22], [-6.13, -1.13, 7.43], [-6.13, -0.05, 9.0], [-1.54, -2.03, 9.44], [-0.0, -3.97, 9.69], [-6.13, -2.91, 11.12], [-0.0, -0.43, 11.48], [-1.53, -2.36, 11.81], [-1.53, -1.29, 13.22], [-0.0, -3.22, 13.55], [-6.13, -0.73, 13.92], [-1.54, -4.07, 15.25], [-1.53, -1.59, 15.6], [-0.01, -3.54, 15.96], [-0.02, -2.45, 17.34], [-1.53, -4.42, 17.57], [-1.62, -1.94, 17.92], [-3.07, -5.97, 7.09], [-1.54, -7.95, 7.22], [-1.53, -5.52, 7.43], [-1.53, -4.44, 9.0], [-3.07, -6.42, 9.44], [-1.53, -8.36, 9.69], [-1.53, -7.29, 11.12], [-1.54, -4.82, 11.48], [-3.07, -6.75, 11.81], [-3.07, -5.68, 13.22], [-1.53, -7.6, 13.57], [-1.53, -5.16, 13.9], [-3.06, -8.41, 15.34], [-3.08, -6.0, 15.65], [-1.51, -7.92, 16.03], [-1.48, -6.87, 17.42], [-3.13, -0.05, 17.75], [-2.98, -6.27, 18.13], [-6.13, -5.97, 7.09], [-4.61, -7.95, 7.22], [-4.6, -5.52, 7.43], [-4.6, -4.44, 9.0], [-0.0, -6.42, 9.44], [-4.6, -8.36, 9.69], [-4.6, -7.29, 11.12], [-4.6, -4.82, 11.48], [-6.14, -6.75, 11.81], [-0.0, -5.68, 13.22], [-4.6, -7.6, 13.58], [-4.61, -5.15, 13.91], [-6.12, -8.44, 15.36], [-6.11, -5.99, 15.66], [-4.6, -7.9, 16.09], [-4.58, -6.84, 17.55], [-6.12, -0.17, 18.06], [-6.1, -6.49, 18.3], [-6.09, -0.72, 31.31], [-5.57, -7.32, 30.73], [-3.7, -8.58, 30.76], [-3.22, -1.96, 30.09], [-1.6, -8.59, 29.91], [-5.35, -0.72, 29.17], [-1.09, -2.05, 29.4], [-4.7, -7.25, 28.66], [-3.13, -0.67, 28.29], [-2.5, -7.3, 27.7], [-0.67, -8.62, 27.72], [-0.09, -1.98, 27.05], [-4.68, -8.57, 26.8], [-2.27, -0.72, 26.16], [-4.11, -2.04, 26.17], [-1.62, -7.25, 25.59], [-0.09, -0.67, 25.2], [-5.57, -7.3, 24.62], [-3.72, -8.61, 24.61], [-3.15, -1.99, 23.99], [-1.61, -8.56, 23.74], [-5.33, -0.7, 23.13], [-1.04, -2.04, 23.11], [-4.7, -7.24, 22.48], [-3.13, -0.68, 22.11], [-2.48, -7.31, 21.56], [-0.6, -8.62, 21.46], [-0.09, -2.0, 21.04], [-4.62, -8.56, 20.71], [-2.14, -0.73, 20.02], [-4.23, -1.97, 19.89], [-1.66, -7.29, 19.45], [-6.09, -5.11, 31.31], [-5.57, -2.93, 30.73], [-3.7, -4.19, 30.76], [-3.22, -6.35, 30.09], [-1.6, -4.2, 29.91], [-5.35, -5.11, 29.17], [-1.09, -6.43, 29.4], [-4.7, -2.86, 28.66], [-3.13, -5.05, 28.29], [-2.5, -2.91, 27.7], [-0.67, -4.23, 27.72], [-0.09, -6.37, 27.05], [-4.68, -4.18, 26.8], [-2.27, -5.11, 26.16], [-4.11, -6.43, 26.17], [-1.62, -2.87, 25.59], [-0.09, -5.06, 25.2], [-5.57, -2.92, 24.63], [-3.73, -4.24, 24.61], [-3.15, -6.37, 23.97], [-1.62, -4.19, 23.73], [-5.36, -5.14, 23.07], [-1.04, -6.43, 23.06], [-4.71, -2.85, 22.52], [-3.18, -5.07, 22.1], [-2.53, -2.91, 21.6], [-0.65, -4.27, 21.46], [-0.09, -6.35, 20.71], [-4.67, -4.13, 20.71], [-2.39, -5.1, 20.0], [-4.21, -6.49, 19.81], [-1.55, -2.91, 19.62]], "relaxed_positions_A": [[-4.6, -1.58, 7.09], [-3.07, -3.57, 7.22], [-3.07, -1.13, 7.43], [-3.07, -0.05, 9.0], [-4.6, -2.03, 9.44], [-3.07, -3.97, 9.69], [-3.07, -2.91, 11.12], [-3.07, -0.43, 11.48], [-4.6, -2.36, 11.81], [-4.6, -1.29, 13.22], [-3.07, -3.21, 13.57], [-3.07, -0.72, 13.95], [-4.61, -4.09, 15.34], [-4.61, -1.58, 15.64], [-3.08, -3.55, 16.01], [-3.1, -2.43, 17.34], [-4.54, -4.34, 17.96], [-4.61, -2.04, 17.98], [-1.53, -1.58, 7.09], [-0.0, -3.57, 7.22], [-6.13, -1.13, 7.43], [-6.13, -0.05, 9.0], [-1.54, -2.03, 9.44], [-0.0, -3.97, 9.69], [-6.13, -2.91, 11.12], [-0.0, -0.43, 11.48], [-1.53, -2.36, 11.81], [-1.53, -1.29, 13.22], [-0.0, -3.21, 13.57], [-6.13, -0.73, 13.95], [-1.54, -4.09, 15.31], [-1.53, -1.59, 15.65], [0.0, -3.54, 16.04], [-0.02, -2.44, 17.42], [-1.52, -4.43, 17.66], [-1.59, -1.93, 18.0], [-3.07, -5.97, 7.09], [-1.54, -7.95, 7.22], [-1.53, -5.52, 7.43], [-1.53, -4.44, 9.0], [-3.07, -6.42, 9.44], [-1.53, -8.36, 9.69], [-1.53, -7.29, 11.12], [-1.54, -4.82, 11.48], [-3.07, -6.75, 11.81], [-3.07, -5.68, 13.22], [-1.53, -7.6, 13.6], [-1.53, -5.14, 13.94], [-3.06, -8.42, 15.37], [-3.08, -6.0, 15.7], [-1.51, -7.92, 16.08], [-1.49, -6.88, 17.49], [-3.12, -0.06, 17.83], [-3.01, -6.28, 18.19], [-6.13, -5.97, 7.09], [-4.61, -7.95, 7.22], [-4.6, -5.52, 7.43], [-4.6, -4.44, 9.0], [-0.0, -6.42, 9.44], [-4.6, -8.36, 9.69], [-4.6, -7.29, 11.12], [-4.6, -4.82, 11.48], [-6.14, -6.75, 11.81], [0.0, -5.68, 13.22], [-4.6, -7.6, 13.6], [-4.6, -5.14, 13.95], [-6.13, -8.45, 15.39], [-6.11, -5.99, 15.71], [-4.61, -7.91, 16.14], [-4.59, -6.86, 17.62], [-6.14, -0.14, 18.03], [-6.12, -6.49, 18.38], [-6.09, -0.71, 31.42], [-5.57, -7.3, 30.84], [-3.7, -8.56, 30.86], [-3.23, -1.94, 30.2], [-1.6, -8.57, 30.02], [-5.35, -0.7, 29.28], [-1.09, -2.03, 29.51], [-4.7, -7.23, 28.77], [-3.13, -0.65, 28.4], [-2.5, -7.29, 27.8], [-0.67, -8.6, 27.83], [-0.09, -1.97, 27.15], [-4.69, -8.55, 26.9], [-2.27, -0.71, 26.27], [-4.11, -2.02, 26.27], [-1.62, -7.24, 25.7], [-0.09, -0.65, 25.31], [-5.58, -7.28, 24.71], [-3.72, -8.6, 24.71], [-3.16, -1.97, 24.09], [-1.61, -8.54, 23.82], [-5.32, -0.68, 23.2], [-1.04, -2.02, 23.2], [-4.69, -7.24, 22.56], [-3.13, -0.65, 22.19], [-2.48, -7.28, 21.63], [-0.6, -8.61, 21.56], [-0.09, -1.99, 21.1], [-4.63, -8.52, 20.75], [-2.14, -0.73, 20.1], [-4.22, -1.96, 20.0], [-1.68, -7.29, 19.52], [-6.09, -5.09, 31.42], [-5.57, -2.92, 30.84], [-3.7, -4.18, 30.86], [-3.23, -6.33, 30.2], [-1.6, -4.18, 30.02], [-5.35, -5.09, 29.28], [-1.09, -6.42, 29.51], [-4.7, -2.84, 28.77], [-3.13, -5.04, 28.4], [-2.5, -2.9, 27.8], [-0.67, -4.22, 27.83], [-0.09, -6.35, 27.15], [-4.69, -4.16, 26.9], [-2.27, -5.09, 26.27], [-4.11, -6.41, 26.27], [-1.62, -2.85, 25.7], [-0.09, -5.04, 25.31], [-5.58, -2.9, 24.73], [-3.73, -4.22, 24.71], [-3.16, -6.37, 24.07], [-1.62, -4.17, 23.81], [-5.35, -5.13, 23.16], [-1.05, -6.41, 23.15], [-4.71, -2.85, 22.61], [-3.17, -5.04, 22.2], [-2.54, -2.88, 21.67], [-0.65, -4.25, 21.56], [-0.1, -6.32, 20.74], [-4.66, -4.11, 20.77], [-2.36, -5.1, 20.09], [-4.21, -6.44, 19.89], [-1.58, -2.91, 19.71]], "largest_force_eV_per_A": 0.058}, "run_times": ["structure search with the learned potential PET-MAD and D3 (136 atoms): 412 s on 16 vCPUs (AMD EPYC).", "r²SCAN+rVV10 relaxation of a slab in our DFT code, 3 runs (64 to 136 atoms): 87 to 252 s each on 16 vCPUs (AMD EPYC, Intel Xeon).", "r²SCAN+rVV10 single point of a slab in our DFT code, 3 runs (64 to 136 atoms): 43 to 225 s each on 16 vCPUs (AMD EPYC)."]}